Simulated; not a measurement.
{"series": "Responses to fields and strains: ZnO with 12 X on cation sites, in a cell of 48 formula units, as a film at -3% strain", "what_changes": "the element X", "about": "These values are gathered from the members' own records, and the series may have further members that aren't given here. A pair of members is compared in the methods that have both. The methods disagree on it if two put it in opposite orders, each by more than any stated margin, and it's otherwise too close to tell if one is within that margin. Signs are counted likewise. A percentage is null where the mean size is within the margin. Agreement between methods doesn't show that they're right.", "quantities": [{"quantity": "the wurtzite phase's static permittivity along c", "methods_and_checks": ["DFT, for one domain at 0 K, from structures that the learned potential PET-MAD proposed. Each functional has its own relaxations. Against measurements, the static permittivity of stress-free cells in r²SCAN+rVV10 had errors of +12 to +18% (2 values) in ZnO and its alloys."], "members": [{"member": "Be", "r²SCAN+rVV10": 9.62, "r²SCAN": 9.58, "PBEsol": 10.64, "LDA": 9.32}, {"member": "Ca", "r²SCAN+rVV10": 9.12, "r²SCAN": 9.17, "PBEsol": 9.79, "LDA": 9.34}, {"member": "Cd", "r²SCAN+rVV10": 10.02, "r²SCAN": 10.1}], "agreement": {"margin": 0.05, "all methods": {"on_each_member's_sign": {"agree": 3, "disagree": 0}, "on_each_pair's_order": {"agree": 2, "disagree": 0, "too_close_to_tell": 1}}, "r²SCAN against r²SCAN+rVV10": {"on_each_member's_sign": {"agree": 3, "disagree": 0}, "on_each_pair's_order": {"agree": 3, "disagree": 0}, "mean_difference": 0.03, "mean_absolute_difference_as_percent_of_the_mean_size": 0.6, "mean_absolute_difference_in_changes_between_members_as_percent_of_their_mean_size": 13.3}, "PBEsol against r²SCAN+rVV10": {"on_each_member's_sign": {"agree": 2, "disagree": 0}, "on_each_pair's_order": {"agree": 1, "disagree": 0}, "mean_difference": 0.845, "mean_absolute_difference_as_percent_of_the_mean_size": 9.0, "mean_absolute_difference_in_changes_between_members_as_percent_of_their_mean_size": 70.0}, "LDA against r²SCAN+rVV10": {"on_each_member's_sign": {"agree": 2, "disagree": 0}, "on_each_pair's_order": {"agree": 0, "disagree": 0, "too_close_to_tell": 1}, "mean_difference": -0.04, "mean_absolute_difference_as_percent_of_the_mean_size": 2.8, "mean_absolute_difference_in_changes_between_members_as_percent_of_their_mean_size": 104.0}}}, {"quantity": "the wurtzite phase's e33, in C/m²", "methods_and_checks": ["DFT, for one domain at 0 K, from structures that the learned potential PET-MAD proposed. Each functional has its own relaxations. Against measurements, the constants e of stress-free cells in r²SCAN+rVV10 had errors of +9 to +43% (3 values) in ZnO and its alloys."], "members": [{"member": "Be", "r²SCAN+rVV10": 0.44, "r²SCAN": 0.49, "PBEsol": 0.24, "LDA": 0.68}, {"member": "Ca", "r²SCAN+rVV10": 1.26, "r²SCAN": 1.17, "PBEsol": 1.09, "LDA": 1.2}, {"member": "Cd", "r²SCAN+rVV10": 1.08, "r²SCAN": 1.01}], "agreement": {"margin": 0.015, "all methods": {"on_each_member's_sign": {"agree": 3, "disagree": 0}, "on_each_pair's_order": {"agree": 3, "disagree": 0}}, "r²SCAN against r²SCAN+rVV10": {"on_each_member's_sign": {"agree": 3, "disagree": 0}, "on_each_pair's_order": {"agree": 3, "disagree": 0}, "mean_difference": -0.0367, "mean_absolute_difference_as_percent_of_the_mean_size": 7.6, "mean_absolute_difference_in_changes_between_members_as_percent_of_their_mean_size": 17.1}, "PBEsol against r²SCAN+rVV10": {"on_each_member's_sign": {"agree": 2, "disagree": 0}, "on_each_pair's_order": {"agree": 1, "disagree": 0}, "mean_difference": -0.185, "mean_absolute_difference_as_percent_of_the_mean_size": 21.8, "mean_absolute_difference_in_changes_between_members_as_percent_of_their_mean_size": 3.7}, "LDA against r²SCAN+rVV10": {"on_each_member's_sign": {"agree": 2, "disagree": 0}, "on_each_pair's_order": {"agree": 1, "disagree": 0}, "mean_difference": 0.09, "mean_absolute_difference_as_percent_of_the_mean_size": 17.6, "mean_absolute_difference_in_changes_between_members_as_percent_of_their_mean_size": 36.6}}}, {"quantity": "the wurtzite phase's d33 with its plane clamped, in pm/V", "methods_and_checks": ["DFT, for one domain at 0 K, from structures that the learned potential PET-MAD proposed. Each functional has its own relaxations. Against measurements, the constants d of stress-free cells in r²SCAN+rVV10 had errors of +71 to +122% (2 values) in ZnO and its alloys."], "members": [{"member": "Be", "r²SCAN+rVV10": 1.53, "r²SCAN": 1.7, "PBEsol": 0.91, "LDA": 2.13}, {"member": "Ca", "note": "Its own record lists a doubt. The wurtzite phase's softest strain has a modulus of 20 GPa in r²SCAN+rVV10, 23 GPa in r²SCAN, 23 GPa in PBEsol and 22 GPa in LDA, so the constants d that involve it are uncertain.", "r²SCAN+rVV10": 6.86, "r²SCAN": 6.22, "PBEsol": 5.78, "LDA": 6.0}, {"member": "Cd", "r²SCAN+rVV10": 4.37, "r²SCAN": 4.18}], "agreement": {"margin": 0.05, "all methods": {"on_each_member's_sign": {"agree": 3, "disagree": 0}, "on_each_pair's_order": {"agree": 3, "disagree": 0}}, "r²SCAN against r²SCAN+rVV10": {"on_each_member's_sign": {"agree": 3, "disagree": 0}, "on_each_pair's_order": {"agree": 3, "disagree": 0}, "mean_difference": -0.22, "mean_absolute_difference_as_percent_of_the_mean_size": 7.8, "mean_absolute_difference_in_changes_between_members_as_percent_of_their_mean_size": 15.2}, "PBEsol against r²SCAN+rVV10": {"on_each_member's_sign": {"agree": 2, "disagree": 0}, "on_each_pair's_order": {"agree": 1, "disagree": 0}, "mean_difference": -0.85, "mean_absolute_difference_as_percent_of_the_mean_size": 20.3, "mean_absolute_difference_in_changes_between_members_as_percent_of_their_mean_size": 8.6}, "LDA against r²SCAN+rVV10": {"on_each_member's_sign": {"agree": 2, "disagree": 0}, "on_each_pair's_order": {"agree": 1, "disagree": 0}, "mean_difference": -0.13, "mean_absolute_difference_as_percent_of_the_mean_size": 17.4, "mean_absolute_difference_in_changes_between_members_as_percent_of_their_mean_size": 27.4}}}, {"quantity": "the wurtzite phase's thickness coupling kt², in %", "methods_and_checks": ["DFT, for one domain at 0 K, from structures that the learned potential PET-MAD proposed. Each functional has its own relaxations. This quantity wasn't checked against measurements in ZnO."], "members": [{"member": "Be", "r²SCAN+rVV10": 0.8, "r²SCAN": 1.0, "PBEsol": 0.2, "LDA": 1.7}, {"member": "Ca", "r²SCAN+rVV10": 9.7, "r²SCAN": 8.2, "PBEsol": 6.7, "LDA": 8.0}, {"member": "Cd", "r²SCAN+rVV10": 5.0, "r²SCAN": 4.5}], "agreement": {"margin": 0.15, "all methods": {"on_each_member's_sign": {"agree": 3, "disagree": 0}, "on_each_pair's_order": {"agree": 3, "disagree": 0}}, "r²SCAN against r²SCAN+rVV10": {"on_each_member's_sign": {"agree": 3, "disagree": 0}, "on_each_pair's_order": {"agree": 3, "disagree": 0}, "mean_difference": -0.6, "mean_absolute_difference_as_percent_of_the_mean_size": 14.2, "mean_absolute_difference_in_changes_between_members_as_percent_of_their_mean_size": 19.1}, "PBEsol against r²SCAN+rVV10": {"on_each_member's_sign": {"agree": 2, "disagree": 0}, "on_each_pair's_order": {"agree": 1, "disagree": 0}, "mean_difference": -1.8, "mean_absolute_difference_as_percent_of_the_mean_size": 34.3, "mean_absolute_difference_in_changes_between_members_as_percent_of_their_mean_size": 27.0}, "LDA against r²SCAN+rVV10": {"on_each_member's_sign": {"agree": 2, "disagree": 0}, "on_each_pair's_order": {"agree": 1, "disagree": 0}, "mean_difference": -0.4, "mean_absolute_difference_as_percent_of_the_mean_size": 24.8, "mean_absolute_difference_in_changes_between_members_as_percent_of_their_mean_size": 29.2}}}, {"quantity": "the wurtzite phase's C33, in GPa", "methods_and_checks": ["DFT, for one domain at 0 K, from structures that the learned potential PET-MAD proposed. Each functional has its own relaxations. Against measurements, the stiffness of stress-free cells in r²SCAN+rVV10 had errors of −19 to +14% (5 values) in ZnO and its alloys."], "members": [{"member": "Be", "r²SCAN+rVV10": 284.0, "r²SCAN": 287.0, "PBEsol": 265.0, "LDA": 318.0}, {"member": "Ca", "r²SCAN+rVV10": 184.0, "r²SCAN": 188.0, "PBEsol": 188.0, "LDA": 200.0}, {"member": "Cd", "r²SCAN+rVV10": 246.0, "r²SCAN": 243.0}], "agreement": {"margin": 1.5, "all methods": {"on_each_member's_sign": {"agree": 3, "disagree": 0}, "on_each_pair's_order": {"agree": 3, "disagree": 0}}, "r²SCAN against r²SCAN+rVV10": {"on_each_member's_sign": {"agree": 3, "disagree": 0}, "on_each_pair's_order": {"agree": 3, "disagree": 0}, "mean_difference": 1.33, "mean_absolute_difference_as_percent_of_the_mean_size": 1.4, "mean_absolute_difference_in_changes_between_members_as_percent_of_their_mean_size": 7.0}, "PBEsol against r²SCAN+rVV10": {"on_each_member's_sign": {"agree": 2, "disagree": 0}, "on_each_pair's_order": {"agree": 1, "disagree": 0}, "mean_difference": -7.5, "mean_absolute_difference_as_percent_of_the_mean_size": 4.9, "mean_absolute_difference_in_changes_between_members_as_percent_of_their_mean_size": 23.0}, "LDA against r²SCAN+rVV10": {"on_each_member's_sign": {"agree": 2, "disagree": 0}, "on_each_pair's_order": {"agree": 1, "disagree": 0}, "mean_difference": 25.0, "mean_absolute_difference_as_percent_of_the_mean_size": 10.7, "mean_absolute_difference_in_changes_between_members_as_percent_of_their_mean_size": 18.0}}}]}